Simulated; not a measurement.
{"material": "Pbcn W₂C(010) on Cmcm Nb₂B₃(010)", "family": "joints between two conductors", "design": {"substrate": "Nb2B3", "film": "W2C", "fit": 1}, "method": "One abrupt interface between two stoichiometric slabs in vacuum, at 0 K, with the film strained to the substrate. Indices are on the axes of each space group's standard setting. Each crystal was relaxed beforehand in r²SCAN+rVV10 in VASP. The learned potential PET-MAD ranked its faces and endings, and with D3 chose the arrangement, and but for magnetic metals and some other magnets set the film's thinning and inner displacements and each slab's far face, which DFT holds as they are. r²SCAN+rVV10 in our DFT code (PAW, 480 eV, dipole correction) relaxed up to 6 Å on each side of the interface, and the same atoms of each slab alone, for up to three pairs of endings. The values are those of the pair with the highest work of separation less the cost of its two cuts, which is the potential's less what the bare slabs gain in DFT.", "check_against_measurements": {"summary": "The works were compared with published values for 30 pairs. The 6 pairs of solid elements, whose values rest on estimated surface energies, were 0.27 J/m² off (root mean square), but the 24 of a metal on a carbide, nitride or boride, mostly measured as liquid drops and then raised by 28% (the median by which the solid metals' calculated surface energies exceed their liquids' measured surface tensions), were 1.3 J/m² too high on average, and their differences hardly beat predicting none (1.15 against 1.26 J/m²). The work functions of 41 faces, nearly all of elements, were 0.31 eV off, and 0.11 eV too low on average. Works between other compounds, and the distance, are unchecked. About a fifth of the library was added after this comparison: most of its magnets, ordered alloys and semimetals, every crystal of over 24 atoms, and those with Pr, Nd or a noble gas.", "properties": {"work of separation": {"bar": "missed, with an error in a change of 1.18 J/m², against a bar of 0.45 and 1.44 for predicting no change", "least_change_taken_as_resolved": "1.45 J/m²"}, "contact potential": {"bar": "missed, with an error in a change of 0.41 eV, against a bar of 0.30 and 0.82 for predicting no change", "least_change_taken_as_resolved": "0.45 eV"}}}, "warnings": ["Nothing tests how far the two crystals would react in time, or whether this interface could be grown. Other faces, endings or oxygen contents can give very different values."], "substrate": {"formula": "Nb2B3", "space_group": "Cmcm", "lattice_lengths_A": [3.302, 19.476, 3.123], "face": "(010)", "cells_in_the_ending": 1, "outer_planes_before_relaxing": "Nb, B at 0.7 Å, B at 1.7 Å, Nb at 2.6 Å", "on_the_relaxed_bare_face": "each element's outermost atom lies at a depth of 0.0 Å for Nb and 0.7 Å for B", "bare_work_function_eV": 4.21}, "film": {"formula": "W2C", "space_group": "Pbcn", "lattice_lengths_A": [4.705, 6.063, 5.194], "face": "(010)", "cells_in_the_ending": 1, "outer_planes_before_relaxing": "W₂C, W₂C at 1.5 Å", "on_the_relaxed_bare_face": "each element's outermost atom lies at a depth of 0.0 Å for C and 0.3 Å for W", "note": "The lattice lengths are the unstrained crystal's, and the bare levels the strained film's.", "bare_work_function_eV": 4.49}, "fit": "3 cells of W₂C(010) on 7 of Nb₂B₃(010), with [101] along [10-2], in 72.2 Å² and 212 atoms; the film is strained by +2.6% and −4.1% in the plane and +1.1% along its normal", "values": {"work_of_separation_J_per_m2": 4.75, "shortest_distance_across_A": 2.19, "contact_potential_eV": 0.28}, "standard_errors": {}, "definitions": {"work_of_separation_J_per_m2": "The energy to part the interface into two relaxed slabs, with the film still strained.", "shortest_distance_across_A": "The shortest distance between an atom of the substrate and one of the film.", "contact_potential_eV": "The film's work function less the substrate's, on the bare faces that join."}, "search": ["the learned potential PET-MAD, with D3's dispersion, relaxed 32 placings of 2 pairs of endings, and has a work of separation of 5.08 J/m² for this one", "Nb₂B₃ ends, before relaxing and in one cell of its face, in Nb, B at 0.7 Å, B at 1.7 Å, Nb at 2.6 Å", "W₂C ends, before relaxing and in one cell of its face, in W₂C, W₂C at 1.5 Å"], "other_endings": ["in the same DFT with W₂C ending in W₂C, W₂C at 1.6 Å, which ranks 0.18 J/m² behind: contact potential +0.59 eV and work of separation 4.58 J/m², with a bare work function of 4.80 eV for W₂C and C–Nb nearest across (its joined cell's furthest atom, of Nb, moved 0.30 Å)"], "bonding": "shortest distance across 2.19 Å (C–Nb, the film's atom first); contacts within 1.17 times their covalent radii and 0.7 Å of both atoms' shortest: C–Nb 5.5 per nm² at 2.19–2.40 Å, W–Nb 11.1 per nm² at 2.57–2.95 Å, W–B 2.8 per nm² at 2.70 Å", "structure": {"cell_A": [[-6.247, 3.302, 0.0], [-3.123, -9.905, 0.0], [0.0, 0.0, 44.8]], "symbols": "Nb B B Nb B B Nb B B Nb Nb B B Nb B B Nb B B Nb Nb B B Nb B B Nb B B Nb Nb B B Nb B B Nb B B Nb Nb B B Nb B B Nb B B Nb Nb B B Nb B B Nb B B Nb Nb B B Nb B B Nb B B Nb Nb B B Nb B B Nb B B Nb Nb B B Nb B B Nb B B Nb Nb B B Nb B B Nb B B Nb Nb B B Nb B B Nb B B Nb Nb B B Nb B B Nb B B Nb Nb B B Nb B B Nb B B Nb Nb B B Nb B B Nb B B Nb W W C C W W W W C C W W W W C C W W W W C C W W W W C C W W W W C C W W W W C C W W W W C C W W W W C C W W W W C C W W W W C C W W W W C C W W", "substrate_atoms": 140, "positions_from_the_learned_potential_A": [[-5.46, -4.95, 7.21], [-3.9, -3.31, 7.91], [-5.47, -3.3, 8.85], [-3.9, -4.95, 9.76], [-5.47, -3.3, 10.64], [-3.9, -3.3, 11.54], [-5.47, -4.95, 12.42], [-3.9, -3.3, 13.33], [-5.47, -3.3, 14.29], [-3.9, -4.95, 15.02], [-5.47, -3.3, 16.87], [-3.9, -4.95, 17.59], [-5.47, -4.95, 18.56], [-3.9, -3.3, 19.47], [-5.46, -4.96, 20.35], [-3.9, -4.95, 21.25], [-5.44, -6.62, 22.14], [-3.9, -4.94, 23.1], [-5.46, -4.95, 23.9], [-3.9, -6.6, 24.86], [-5.46, -1.65, 7.21], [-3.9, -0.0, 7.91], [-5.47, -0.0, 8.85], [-3.9, -1.65, 9.76], [-5.47, -0.0, 10.64], [-3.9, -0.0, 11.54], [-5.47, -1.65, 12.42], [-3.9, -0.0, 13.33], [-5.47, -0.0, 14.29], [-3.9, -1.65, 15.02], [-5.47, -0.0, 16.87], [-3.9, -1.65, 17.59], [-5.47, -1.65, 18.56], [-3.9, -0.0, 19.47], [-5.47, -1.66, 20.34], [-3.9, -1.65, 21.23], [-5.45, -3.31, 22.11], [-3.89, -1.65, 23.05], [-5.46, -1.68, 23.87], [-3.92, -3.26, 24.9], [-5.46, 1.65, 7.21], [-7.03, -6.61, 7.91], [-8.59, -6.61, 8.85], [-3.9, 1.65, 9.76], [-8.59, -6.61, 10.64], [-7.03, -6.6, 11.54], [-5.47, 1.65, 12.42], [-7.03, -6.6, 13.33], [-8.59, -6.6, 14.29], [-3.9, 1.65, 15.02], [-8.59, -6.6, 16.87], [-3.9, 1.65, 17.59], [-5.47, 1.65, 18.56], [-7.03, -6.6, 19.47], [-5.47, 1.65, 20.34], [-3.89, 1.65, 21.23], [-5.46, 0.0, 22.09], [-3.89, 1.64, 23.01], [-5.47, 1.68, 23.87], [-3.99, 0.04, 24.7], [-2.34, -4.95, 7.21], [-7.03, -0.0, 7.91], [-2.34, -3.3, 8.85], [-7.03, -1.65, 9.76], [-2.34, -3.3, 10.64], [-7.03, -0.0, 11.54], [-2.34, -4.95, 12.42], [-7.03, -0.0, 13.33], [-2.34, -3.3, 14.29], [-7.03, -1.65, 15.02], [-2.34, -3.3, 16.87], [-7.03, -1.65, 17.59], [-2.34, -4.95, 18.56], [-7.03, -0.0, 19.47], [-2.35, -4.95, 20.34], [-7.04, -1.65, 21.23], [-2.36, -6.59, 22.14], [-7.04, -1.64, 23.01], [-2.35, -4.92, 24.06], [-7.07, -3.3, 24.62], [-2.34, -1.65, 7.21], [-0.78, -0.0, 7.91], [-2.34, -0.0, 8.85], [-0.78, -1.65, 9.76], [-2.34, -0.0, 10.64], [-0.78, -0.0, 11.54], [-2.34, -1.65, 12.42], [-0.78, -0.0, 13.33], [-2.34, -0.0, 14.29], [-0.78, -1.65, 15.02], [-2.34, -0.0, 16.87], [-0.78, -1.65, 17.59], [-2.34, -1.65, 18.56], [-0.78, -0.0, 19.47], [-2.34, -1.65, 20.35], [-0.79, -1.65, 21.24], [-2.36, -3.3, 22.15], [-0.79, -1.65, 23.05], [-2.34, -1.65, 23.95], [-6.93, -0.04, 24.7], [-5.46, -8.26, 7.21], [-3.9, -6.61, 7.91], [-5.47, -6.61, 8.85], [-3.9, -8.26, 9.76], [-5.47, -6.61, 10.64], [-3.9, -6.6, 11.54], [-5.47, -8.25, 12.42], [-3.9, -6.6, 13.33], [-5.47, -6.6, 14.29], [-3.9, -8.25, 15.02], [-5.47, -6.6, 16.87], [-3.9, -8.25, 17.59], [-5.47, -8.25, 18.56], [-3.9, -6.6, 19.47], [-5.46, -8.26, 20.34], [-3.91, -8.26, 21.25], [-2.33, -0.0, 22.15], [-3.91, -8.27, 23.1], [-5.45, -8.29, 24.06], [-0.76, -0.04, 24.91], [-8.59, -4.95, 7.21], [-7.03, -3.31, 7.91], [-2.34, -6.61, 8.85], [-7.03, -4.95, 9.76], [-2.34, -6.61, 10.64], [-7.03, -3.3, 11.54], [-8.59, -4.95, 12.42], [-7.03, -3.3, 13.33], [-2.34, -6.6, 14.29], [-7.03, -4.95, 15.02], [-2.34, -6.6, 16.87], [-7.03, -4.95, 17.59], [-8.59, -4.95, 18.56], [-7.03, -3.3, 19.47], [-8.6, -4.95, 20.35], [-7.03, -4.95, 21.22], [-8.61, -6.6, 22.11], [-7.03, -4.95, 22.98], [-8.59, -4.95, 23.9], [-6.97, -6.61, 24.62], [-4.69, 1.25, 37.25], [-1.02, -0.15, 37.25], [-6.5, -7.15, 37.59], [-5.98, 2.2, 35.99], [-7.67, -6.16, 36.01], [-5.32, -8.15, 36.01], [-0.85, -0.22, 34.4], [-4.86, 1.32, 34.4], [-7.02, -4.95, 34.4], [-3.38, -8.8, 32.9], [-5.37, -8.03, 32.91], [-7.63, -6.27, 32.9], [-4.84, 1.26, 31.34], [-0.89, -0.14, 31.34], [-6.5, -7.14, 31.35], [-5.99, 2.23, 29.85], [-7.64, -6.18, 29.87], [-5.37, -8.08, 29.85], [-0.93, -0.16, 28.32], [-4.88, 1.31, 28.29], [-7.02, -4.95, 28.25], [-3.46, -8.73, 26.67], [-5.45, -8.08, 26.67], [-7.86, -6.35, 26.99], [-3.65, -3.15, 37.25], [-6.22, -1.25, 37.25], [-2.34, -1.65, 37.59], [-4.94, -2.2, 35.99], [-3.51, -0.65, 36.01], [-1.16, -2.65, 36.01], [-6.05, -1.32, 34.4], [-3.82, -3.08, 34.4], [-2.85, 0.55, 34.4], [-5.46, 0.0, 32.9], [-1.2, -2.53, 32.91], [-3.47, -0.77, 32.9], [-3.79, -3.16, 31.34], [-6.08, -1.25, 31.33], [-2.33, -1.65, 31.36], [-4.93, -2.22, 29.85], [-3.48, -0.69, 29.9], [-1.18, -2.6, 29.9], [-6.03, -1.31, 28.29], [-3.74, -3.14, 28.32], [-2.89, 0.62, 28.3], [-5.46, -0.01, 26.64], [-1.17, -2.43, 27.06], [-3.5, -0.86, 27.06], [-2.61, -7.55, 37.25], [-5.18, -5.65, 37.25], [-7.54, -2.75, 37.59], [-3.9, -6.6, 35.99], [-2.47, -5.06, 36.01], [-6.36, -3.75, 36.01], [-5.01, -5.72, 34.4], [-2.78, -7.48, 34.4], [-1.81, -3.85, 34.4], [-4.42, -4.4, 32.9], [-6.41, -3.63, 32.91], [-2.43, -5.17, 32.9], [-2.76, -7.55, 31.31], [-5.03, -5.65, 31.31], [-7.54, -2.76, 31.35], [-3.9, -6.6, 29.77], [-2.42, -5.12, 29.85], [-6.4, -3.72, 29.87], [-5.01, -5.77, 28.15], [-2.79, -7.43, 28.15], [-1.78, -3.92, 28.29], [-4.33, -4.47, 26.67], [-6.18, -3.56, 26.99], [-2.34, -5.12, 26.67]], "relaxed_positions_A": [[-5.46, -4.95, 7.21], [-3.9, -3.31, 7.91], [-5.47, -3.3, 8.85], [-3.9, -4.95, 9.76], [-5.47, -3.3, 10.64], [-3.9, -3.3, 11.54], [-5.47, -4.95, 12.42], [-3.9, -3.3, 13.33], [-5.47, -3.3, 14.29], [-3.9, -4.95, 15.02], [-5.47, -3.3, 16.87], [-3.9, -4.95, 17.59], [-5.47, -4.95, 18.56], [-3.9, -3.3, 19.47], [-5.46, -4.96, 20.36], [-3.9, -4.95, 21.27], [-5.45, -6.62, 22.17], [-3.9, -4.93, 23.14], [-5.45, -4.96, 23.95], [-3.9, -6.6, 24.91], [-5.46, -1.65, 7.21], [-3.9, -0.0, 7.91], [-5.47, -0.0, 8.85], [-3.9, -1.65, 9.76], [-5.47, -0.0, 10.64], [-3.9, -0.0, 11.54], [-5.47, -1.65, 12.42], [-3.9, 0.0, 13.33], [-5.47, 0.0, 14.29], [-3.9, -1.65, 15.02], [-5.47, 0.0, 16.87], [-3.9, -1.65, 17.59], [-5.47, -1.65, 18.56], [-3.9, 0.0, 19.47], [-5.46, -1.65, 20.36], [-3.9, -1.65, 21.26], [-5.45, -3.31, 22.15], [-3.9, -1.66, 23.09], [-5.46, -1.7, 23.93], [-3.91, -3.28, 24.95], [-5.46, 1.65, 7.21], [-7.03, -6.61, 7.91], [-8.59, -6.61, 8.85], [-3.9, 1.65, 9.76], [-8.59, -6.61, 10.64], [-7.03, -6.6, 11.54], [-5.47, 1.65, 12.42], [-7.03, -6.6, 13.33], [-8.59, -6.6, 14.29], [-3.9, 1.65, 15.02], [-8.59, -6.6, 16.87], [-3.9, 1.65, 17.59], [-5.47, 1.65, 18.56], [-7.03, -6.6, 19.47], [-5.47, 1.65, 20.36], [-3.89, 1.65, 21.26], [-5.47, 0.0, 22.14], [-3.9, 1.65, 23.06], [-5.47, 1.7, 23.93], [-3.99, 0.03, 24.75], [-2.34, -4.95, 7.21], [-7.03, -0.0, 7.91], [-2.34, -3.3, 8.85], [-7.03, -1.65, 9.76], [-2.34, -3.3, 10.64], [-7.03, -0.0, 11.54], [-2.34, -4.95, 12.42], [-7.03, 0.0, 13.33], [-2.34, -3.3, 14.29], [-7.03, -1.65, 15.02], [-2.34, -3.3, 16.87], [-7.03, -1.65, 17.59], [-2.34, -4.95, 18.56], [-7.03, 0.0, 19.47], [-2.35, -4.95, 20.36], [-7.04, -1.65, 21.26], [-2.36, -6.59, 22.17], [-7.03, -1.65, 23.06], [-2.35, -4.91, 24.08], [-7.09, -3.31, 24.68], [-2.34, -1.65, 7.21], [-0.78, -0.0, 7.91], [-2.34, -0.0, 8.85], [-0.78, -1.65, 9.76], [-2.34, -0.0, 10.64], [-0.78, -0.0, 11.54], [-2.34, -1.65, 12.42], [-0.78, 0.0, 13.33], [-2.34, 0.0, 14.29], [-0.78, -1.65, 15.02], [-2.34, 0.0, 16.87], [-0.78, -1.65, 17.59], [-2.34, -1.65, 18.56], [-0.78, 0.0, 19.47], [-2.34, -1.65, 20.36], [-0.79, -1.65, 21.26], [-2.36, -3.3, 22.17], [-0.79, -1.64, 23.09], [-2.34, -1.65, 23.99], [-6.94, -0.03, 24.75], [-5.46, -8.26, 7.21], [-3.9, -6.61, 7.91], [-5.47, -6.61, 8.85], [-3.9, -8.26, 9.76], [-5.47, -6.61, 10.64], [-3.9, -6.6, 11.54], [-5.47, -8.25, 12.42], [-3.9, -6.6, 13.33], [-5.47, -6.6, 14.29], [-3.9, -8.25, 15.02], [-5.47, -6.6, 16.87], [-3.9, -8.25, 17.59], [-5.47, -8.25, 18.56], [-3.9, -6.6, 19.47], [-5.46, -8.26, 20.36], [-3.91, -8.26, 21.27], [-2.33, -0.0, 22.17], [-3.91, -8.28, 23.14], [-5.46, -8.3, 24.08], [-0.77, -0.03, 24.95], [-8.59, -4.95, 7.21], [-7.03, -3.31, 7.91], [-2.34, -6.61, 8.85], [-7.03, -4.95, 9.76], [-2.34, -6.61, 10.64], [-7.03, -3.3, 11.54], [-8.59, -4.95, 12.42], [-7.03, -3.3, 13.33], [-2.34, -6.6, 14.29], [-7.03, -4.95, 15.02], [-2.34, -6.6, 16.87], [-7.03, -4.95, 17.59], [-8.59, -4.95, 18.56], [-7.03, -3.3, 19.47], [-8.6, -4.95, 20.36], [-7.03, -4.95, 21.25], [-8.61, -6.6, 22.15], [-7.03, -4.95, 23.03], [-8.6, -4.94, 23.95], [-6.97, -6.6, 24.68], [-4.7, 1.25, 37.34], [-1.02, -0.15, 37.34], [-6.51, -7.15, 37.68], [-5.98, 2.2, 36.07], [-7.68, -6.16, 36.1], [-5.33, -8.15, 36.1], [-0.85, -0.22, 34.48], [-4.87, 1.32, 34.48], [-7.03, -4.95, 34.49], [-3.38, -8.81, 32.99], [-5.37, -8.03, 32.99], [-7.64, -6.27, 32.99], [-4.86, 1.26, 31.44], [-0.89, -0.14, 31.43], [-6.5, -7.15, 31.42], [-6.0, 2.23, 29.93], [-7.65, -6.17, 29.96], [-5.38, -8.08, 29.91], [-0.92, -0.17, 28.37], [-4.9, 1.29, 28.41], [-7.03, -4.95, 28.31], [-3.46, -8.75, 26.74], [-5.48, -8.06, 26.77], [-7.84, -6.35, 27.09], [-3.66, -3.15, 37.34], [-6.23, -1.25, 37.34], [-2.34, -1.65, 37.68], [-4.94, -2.2, 36.07], [-3.51, -0.66, 36.1], [-1.16, -2.65, 36.1], [-6.06, -1.32, 34.48], [-3.83, -3.08, 34.48], [-2.86, 0.55, 34.49], [-5.47, -0.0, 32.99], [-1.21, -2.53, 32.99], [-3.47, -0.77, 32.99], [-3.79, -3.16, 31.43], [-6.07, -1.26, 31.44], [-2.34, -1.65, 31.43], [-4.93, -2.23, 29.93], [-3.49, -0.68, 29.98], [-1.19, -2.62, 29.98], [-6.03, -1.29, 28.41], [-3.77, -3.13, 28.37], [-2.89, 0.61, 28.35], [-5.46, 0.0, 26.64], [-1.14, -2.45, 27.12], [-3.55, -0.85, 27.12], [-2.61, -7.56, 37.34], [-5.19, -5.65, 37.34], [-7.55, -2.75, 37.68], [-3.9, -6.6, 36.07], [-2.47, -5.06, 36.1], [-6.37, -3.75, 36.1], [-5.02, -5.72, 34.48], [-2.79, -7.49, 34.48], [-1.82, -3.85, 34.49], [-4.42, -4.4, 32.99], [-6.41, -3.63, 32.99], [-2.43, -5.17, 32.99], [-2.78, -7.55, 31.41], [-5.03, -5.66, 31.41], [-7.55, -2.76, 31.42], [-3.9, -6.6, 29.87], [-2.43, -5.12, 29.91], [-6.41, -3.73, 29.96], [-5.01, -5.77, 28.23], [-2.8, -7.44, 28.23], [-1.79, -3.91, 28.35], [-4.35, -4.46, 26.74], [-6.21, -3.56, 27.09], [-2.33, -5.14, 26.77]], "largest_force_eV_per_A": 0.014}, "run_times": ["structure search with the learned potential PET-MAD and D3 (212 atoms): 278 s on 16 vCPUs (Intel Xeon).", "r²SCAN+rVV10 relaxation of a slab in our DFT code, 4 runs (72 to 212 atoms): 46 to 963 s each on 16 vCPUs (AMD EPYC, Intel Xeon).", "r²SCAN+rVV10 single point of a slab in our DFT code, 2 runs (212 atoms): 235 to 368 s each on 60 vCPUs (AMD EPYC, Intel Xeon).", "r²SCAN+rVV10 relaxation of a slab in our DFT code (140 atoms): 395 s on 16 vCPUs (Intel Xeon).", "r²SCAN+rVV10 single point of a slab in our DFT code (140 atoms): 970 s on 16 vCPUs (Intel Xeon).", "r²SCAN+rVV10 single point of a slab in our DFT code, 2 runs (72 atoms): 76 to 153 s each on 16 vCPUs (Intel Xeon)."]}